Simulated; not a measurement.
{"formula": "Sr12Sn4N3", "space_group": "P4/mmm", "property": "a calculation that gave no result", "of": {"calculation": "magnetocrystalline anisotropy", "settings": {"functional": "r2SCAN", "self-consistent": false}}, "method": {"name": "magnetocrystalline anisotropy, for the crystal as relaxed in r²SCAN", "program": "dft"}, "notes": ["The remaining notes are on the crystal's structure and ground state.", "r²SCAN can give a metal moments that are too large, or that the real one lacks, and can choose the wrong order."], "caution": "The crystal's structure or ground state is in some doubt; see the notes after the results.", "structure": {"cell": {"a": 5.246, "c": 21.16}, "sites": [["Sr", "2e", 0, 0.5, 0.5], ["Sr", "2f", 0, 0.5, 0], ["Sr", "2g", 0, 0, 0.1225], ["Sr", "2g", 0, 0, 0.3629], ["Sr", "4i", 0, 0.5, 0.2454], ["Sn", "2h", 0.5, 0.5, 0.1246], ["Sn", "2h", 0.5, 0.5, 0.3832], ["N", "1a", 0, 0, 0], ["N", "2g", 0, 0, 0.2497]], "relaxed_in": "r²SCAN", "starting_structure": "a calculated one from the Materials Project"}, "ground_state": {"method": "r²SCAN", "program": "dft", "energy_above_hull_meV_per_atom": 38, "magnetic_order": "ferromagnetic", "kind_of_order_is_decided_in_this_method": false}, "notes_on_the_results": {"notes": ["The anisotropy is not settled, since the spins' response to spin–orbit coupling could not be solved.", "The remaining notes are on the crystal's structure and ground state.", "The magnetic order is undecided, since the lowest states are too close to rank with confidence."]}, "run_times": {"this_calculation": ["r²SCAN single point with force-theorem magnetic anisotropy, stopped by an error (19 atoms, 98 k-points, spin-polarised): 1.9 min on 16 vCPUs (AMD EPYC)."]}}